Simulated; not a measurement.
{"formula": "Y2Cu3Si", "space_group": "Pmm2", "property": "orbital make-up of the electronic states", "method": {"name": "r²SCAN, with Löwdin's projections of the states", "program": "our DFT code", "known_error": "In our tests on 61 crystals, our DFT code and VASP agreed within 0.05 eV on a centre and 1 point on a share nine times in ten, but another choice of orbitals often changes a share by 10 to 60% of itself, and typically moves a centre by 0.1 eV, or by 0.3 for an early metal's d and 0.7 for a metal's p."}, "notes": ["Our DFT code projects the states on free atoms' orbitals, made orthogonal by Löwdin's method, and our own script averages over energy, so counts and shares are approximate.", "A shell's centre is the mean energy of the middle 80% of its filled states, over all its element's atoms, and its marks are the means around their 10% and 90% points. Its count includes its share of the bonds, so a formally empty shell has one too.", "Energies are from the Fermi level, and states are counted down to −12 eV, or −17 for Y 4d and Si 3p. A shell may have gaps between its marks, so its centre is a mean and needn't be a level. Weight in a distant band can pull a mark far out, and the centre too.", "Densities of states are of both spins, and are converged to about 5%, except beside narrow peaks and in dips. Those at the Fermi level are averaged over about 0.1 eV, so beside a steep edge they take in its tail.", "The rest of the states lies in shells that aren't named, such as most elements' outer s, or in no orbital, as between the atoms. Most metals' empty p shells aren't projected on, so their neighbours' counts and shares take in part of that weight.", "The d shell of Y is wide enough to take in part of the neighbours' states, so its weight in the filled states and at the Fermi level can be too high."], "structure": {"cell": {"a": 3.674, "b": 4.103, "c": 7.313}, "sites": [["Y", "1a", 0, 0, 0], ["Y", "1b", 0, 0.5, 0.4968], ["Cu", "1c", 0.5, 0, 0.3355], ["Cu", "1c", 0.5, 0, 0.6717], ["Cu", "1d", 0.5, 0.5, 0.1556], ["Si", "1d", 0.5, 0.5, 0.8283]], "relaxed_in": "r²SCAN", "starting_structure": "a calculated one from the Materials Project"}, "values": {"filled_shells": {"Y 4d": {"electrons_per_atom": 2.2, "centre_eV": -2.37, "lower_mark_eV": -5.7, "upper_mark_eV": -0.3}, "Cu 3d": {"electrons_per_atom": 9.7, "centre_eV": -3.31, "lower_mark_eV": -4.1, "upper_mark_eV": -2.4}, "Si 3p": {"electrons_per_atom": 3.3, "centre_eV": -2.75, "lower_mark_eV": -5.1, "upper_mark_eV": -0.6}}, "states_at_the_fermi_level_per_eV_per_atom": 0.58, "mean_states_per_eV_per_atom_in_ranges_from_the_fermi_level": {"−1.5 to 0 eV": 0.51, "−0.3 to 0 eV": 0.57, "0 to 0.3 eV": 0.56, "0 to 1.5 eV": 0.59}, "shares_at_the_fermi_level_percent": {"Y 4d": 50, "Si 3p": 14, "Cu 3d": 9, "the rest": 27}, "states_at_the_fermi_level_per_eV_per_atom_of_its_element": {"Y 4d": 0.87, "Cu 3d": 0.099, "Si 3p": 0.49}}, "ground_state": {"method": "r²SCAN", "program": "our DFT code", "energy_above_hull_meV_per_atom": 47, "magnetic_order": "none"}, "notes_on_the_results": {"notes": ["Within 1.5 eV of the Fermi level the density of states, per eV and atom and averaged over about 0.1 eV, is highest (0.75) at +1.00 eV. Within 1.5 eV of the Fermi level it is lowest (0.41) at the upper end of that range."]}, "run_times": {"this_property": ["Our DFT code, r²SCAN single point with density of states (6 atoms, 450 k-points, 2,592-point k-mesh for the density of states): 35 s on 16 vCPUs (Intel Xeon)."]}}